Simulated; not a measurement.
{"formula": "Cu5Ag", "space_group": "Pmmm", "property": "orbital make-up of the electronic states", "method": {"name": "r²SCAN, with Löwdin's projections of the states", "program": "our DFT code", "known_error": "In our tests on 61 crystals, our DFT code and VASP agreed within 0.05 eV on a centre and 1 point on a share nine times in ten, but another choice of orbitals often changes a share by 10 to 60% of itself, and typically moves a centre by 0.1 eV, or by 0.3 for an early metal's d and 0.7 for a metal's p."}, "notes": ["Our DFT code projects the states on free atoms' orbitals, made orthogonal by Löwdin's method, and our own script averages over energy, so counts and shares are approximate.", "A shell's centre is the mean energy of the middle 80% of its filled states, over all its element's atoms, and its marks are the means around their 10% and 90% points. Its count includes its share of the bonds, so a formally empty shell has one too.", "Energies are from the Fermi level, and states are counted down to −12 eV. A shell may have gaps between its marks, so its centre is a mean and needn't be a level. Weight in a distant band can pull a mark far out, and the centre too.", "Densities of states are of both spins, and are converged to about 5%, except beside narrow peaks and in dips. Those at the Fermi level are averaged over about 0.1 eV, so beside a steep edge they take in its tail."], "caution": "Some of these results are doubtful; see the notes after them.", "values": {"filled_shells": {"Cu 3d": {"electrons_per_atom": 9.8, "centre_eV": -2.89, "lower_mark_eV": -4.5, "upper_mark_eV": -1.8}, "Ag 4d": {"electrons_per_atom": 9.8, "centre_eV": -5.26, "lower_mark_eV": -6.5, "upper_mark_eV": -3.1}}, "states_at_the_fermi_level_per_eV_per_atom": 0.28, "mean_states_per_eV_per_atom_in_ranges_from_the_fermi_level": {"−1.5 to 0 eV": 0.33, "−0.3 to 0 eV": 0.3, "0 to 0.3 eV": 0.27, "0 to 1.5 eV": 0.26}, "shares_at_the_fermi_level_percent": {"Cu 3d": 28, "Ag 4d": 3, "the rest": 69}, "states_at_the_fermi_level_per_eV_per_atom_of_its_element": {"Cu 3d": 0.096, "Ag 4d": 0.049}}, "structure": {"cell": {"a": 2.647, "b": 3.5, "c": 8.076}, "sites": [["Cu", "1a", 0, 0, 0], ["Cu", "2q", 0, 0, 0.309], ["Cu", "2t", 0.5, 0.5, 0.1566], ["Ag", "1h", 0.5, 0.5, 0.5]], "relaxed_in": "r²SCAN", "starting_structure": "a calculated one from the Open Quantum Materials Database"}, "ground_state": {"method": "r²SCAN", "program": "our DFT code", "energy_above_hull_meV_per_atom": 65, "magnetic_order": "none"}, "notes_on_the_results": {"notes": ["Within 1.5 eV of the Fermi level the density of states, per eV and atom and averaged over about 0.1 eV, is highest (0.59) at the lower end of that range. Within 1.5 eV of the Fermi level it is lowest (0.25) at +1.05 eV.", "The rest of the states lies in shells that aren't named, such as most elements' outer s, or in no orbital, as between the atoms. At the Fermi level it is so large that the named shells are a poor description. Most metals' empty p shells aren't projected on, so their neighbours' counts and shares take in part of that weight."]}, "run_times": {"this_property": ["Our DFT code, r²SCAN single point with density of states (6 atoms, 650 k-points, 3,800-point k-mesh for the density of states): 24 s on 16 vCPUs (Intel Xeon)."]}}